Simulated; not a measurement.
{"formula": "Sc6GaP2Se3", "space_group": "C2/m", "property": "orbital make-up of the electronic states", "method": {"name": "r²SCAN, with Löwdin's projections of the states", "program": "our DFT code", "known_error": "In our tests on 61 crystals, our DFT code and VASP agreed within 0.05 eV on a centre and 1 point on a share nine times in ten, but another choice of orbitals often changes a share by 10 to 60% of itself, and typically moves a centre by 0.1 eV, or by 0.3 for an early metal's d and 0.7 for a metal's p."}, "notes": ["Our DFT code projects the states on free atoms' orbitals, made orthogonal by Löwdin's method, and our own script averages over energy, so counts and shares are approximate.", "A shell's centre is the mean energy of the middle 80% of its filled states, over all its element's atoms, and its marks are the means around their 10% and 90% points. Its count includes its share of the bonds, so a formally empty shell has one too.", "Energies are from the Fermi level, and states are counted down to −17 eV. A shell may have gaps between its marks, so its centre is a mean and needn't be a level. Weight in a distant band can pull a mark far out, and the centre too.", "Densities of states are of both spins, and are converged to about 5%, except beside narrow peaks and in dips. Those at the Fermi level are averaged over about 0.1 eV, so beside a steep edge they take in its tail.", "The rest of the states lies in shells that aren't named, such as most elements' outer s, or in no orbital, as between the atoms. Most metals' empty p shells aren't projected on, so their neighbours' counts and shares take in part of that weight.", "The d shell of Sc is wide enough to take in part of the neighbours' states, so its weight in the filled states and at the Fermi level can be too high.", "These states are calculated without spin–orbit coupling, which would split Se 4p."], "structure": {"cell": {"a": 16.827, "b": 3.779, "c": 7.793, "beta": 104.2}, "sites": [["Sc", "4i", 0.1641, 0, 0.0959], ["Sc", "4i", 0.1729, 0, 0.5703], ["Sc", "4i", 0.4965, 0, 0.7515], ["Ga", "2a", 0, 0, 0], ["P", "4i", 0.3331, 0, 0.6654], ["Se", "2c", 0, 0, 0.5], ["Se", "4i", 0.3322, 0, 0.169]], "relaxed_in": "r²SCAN", "starting_structure": "a calculated one from the Alexandria database"}, "values": {"filled_shells": {"Sc 3d": {"electrons_per_atom": 1.8, "centre_eV": -2.91, "lower_mark_eV": null, "upper_mark_eV": -0.5}, "Ga 4s": {"electrons_per_atom": 1.3, "centre_eV": -6.26, "lower_mark_eV": -7.2, "upper_mark_eV": -4.4}, "Ga 4p": {"electrons_per_atom": 2.6, "centre_eV": -1.46, "lower_mark_eV": -4.8, "upper_mark_eV": -0.5}, "P 3p": {"electrons_per_atom": 4.1, "centre_eV": -3.43, "lower_mark_eV": -5.1, "upper_mark_eV": -2.5}, "Se 4p": {"electrons_per_atom": 4.8, "centre_eV": -4.57, "lower_mark_eV": -5.9, "upper_mark_eV": -3.2}}, "states_at_the_fermi_level_per_eV_per_atom": 0.3, "mean_states_per_eV_per_atom_in_ranges_from_the_fermi_level": {"−1.5 to 0 eV": 0.36, "−0.3 to 0 eV": 0.25, "0 to 0.3 eV": 0.37, "0 to 1.5 eV": 0.61}, "shares_at_the_fermi_level_percent": {"Sc 3d": 78, "Ga 4p": 9, "Se 4p": 5, "P 3p": 3, "the rest": 5}, "states_at_the_fermi_level_per_eV_per_atom_of_its_element": {"Sc 3d": 0.47, "Ga 4s": 0.003, "Ga 4p": 0.34, "P 3p": 0.047, "Se 4p": 0.057}}, "ground_state": {"method": "r²SCAN", "program": "our DFT code", "energy_above_hull_meV_per_atom": 49, "magnetic_order": "none"}, "notes_on_the_results": {"notes": ["Part of Sc 3d lies far down, among the s bands, which pull its lower mark down to −7.7 eV, so that isn't given as a value.", "Within 1.5 eV of the Fermi level the density of states, per eV and atom and averaged over about 0.1 eV, is highest (1.21) at the upper end of that range. Within 1.5 eV of the Fermi level it is lowest (0.11) at the lower end of that range."]}, "run_times": {"this_property": ["Our DFT code, r²SCAN single point with density of states (12 atoms, 500 k-points, 2,916-point k-mesh for the density of states): 81 s on 16 vCPUs (AMD EPYC)."]}}